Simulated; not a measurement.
{"formula": "Ba3NiTa2O9", "space_group": "P-3m1", "property": "relaxed structure and ground state", "method": {"name": "PBE", "program": "dft", "in_general": "The crystal is relaxed with density functional theory in a plane-wave PAW code, using PBE, a GGA functional, with spin. DFT starts from a learned potential's guess (PET-MAD or PET-OMat) where that lies near the starting structure, and from the starting structure too where the guess goes far. A few collinear magnetic orders are tried wherever a moment survives, and the relaxation keeps the starting symmetry unless such an order lowers it. All this is at 0 K, for perfectly ordered crystals, without zero-point energy, spin–orbit coupling, a Hubbard U or long-range dispersion forces."}, "structure": {"cell": {"a": 5.797, "c": 7.134}, "sites": [["Ba", "1a", 0, 0, 0], ["Ba", "2d", "1/3", "2/3", 0.3391], ["Ni", "1b", 0, 0, 0.5], ["Ta", "2d", "1/3", "2/3", 0.8232], ["O", "3e", 0.5, 0, 0], ["O", "6i", 0.1712, 0.8288, 0.6749]], "relaxed_in": "PBE", "starting_structure": "a measured one from the Crystallography Open Database", "before_relaxation": {"space_group": "P-3m1", "cell": {"a": 5.755, "c": 7.075}, "sites": [["Ba", "1a", 0, 0, 0], ["Ba", "2d", "1/3", "2/3", 0.3365], ["Ni", "1b", 0, 0, 0.5], ["Ta", "2d", "1/3", "2/3", 0.8226], ["O", "3e", 0.5, 0, 0], ["O", "6i", 0.1695, 0.8305, 0.6743]]}}, "values": {"volume_Å3_per_atom": 13.84, "density_g_per_cm3": 7.81, "formation_energy_eV_per_atom": -2.715, "band_gap_eV": 1.67, "least_direct_gap_eV": 1.67, "magnetic_order": "antiferromagnetic", "net_spin_moment_μB_per_formula_unit": 0.0, "largest_atomic_spin_moment_μB": 1.6}, "measured": ["Measured at an unlisted temperature: a = 5.755 Å and c = 7.075 Å (Lufaso, Chemistry of Materials, 2004; COD 4000402). The relaxed volume is 2.3% larger. In the measured cell, the relaxed fractional coordinates put every atom within 0.02 Å of its measured place."], "notes_on_the_results": {"notes": ["Relaxed Ba₃NiTa₂O₉: space group P-3m1, 15 atoms in the primitive cell, 13.84 Å³ per atom, 7.81 g/cm³", "Neighbours: Ba1 has 12 O (6 at 2.89 and 6 at 2.90 Å) [BaO₁₂ cuboctahedron]. Ba2 has 12 O (9 at 2.90 and 3 at 2.94 Å) [BaO₁₂ cuboctahedron]. Ni has 6 O at 2.12 Å [NiO₆ octahedron]. Ta has 6 O (3 at 1.94 and 3 at 2.10 Å) [TaO₆ octahedron]. O1 has 2 Ta at 2.10 Å (180° apart) and 4 Ba (2 at 2.90 and 2 at 2.94 Å). O2 has 1 Ta at 1.94 Å, 1 Ni at 2.12 Å (Ta–O–Ni 177°) and 4 Ba (1 at 2.89 and 3 at 2.90 Å). The shortest Ba–Ta distance is 3.45 Å and Ba–Ni 3.54 Å.", "Formation energy: −2.715 eV per atom, from bcc Ba (space group Im-3m), ferromagnetic fcc Ni (space group Fm-3m), bcc Ta (space group Im-3m) and O₂ molecules.", "Magnetism: antiferromagnetic, with no net moment. Spins are opposed in 2/3 of the Ni–Ni pairs at 5.80 Å and in none at 7.13 Å. The spins form alternating (100) layers, 5.0 Å apart. The moments within atomic spheres, whose radii are about 0.4 of each atom's shortest bond and so grow with it, are Ni ±1.60, O2 ±0.05 μB.", "This is the lowest state found from five collinear starts. On the structure relaxed from parallel spins, rougher runs with fewer k-points give the states these energies in meV per Ni, by the share of Ni–Ni pairs that are opposed: this order (2/3 at 5.80 Å and none at 7.13 Å), −4.9; none at 5.80 Å and all at 7.13 Å, −2.6; 2/3 at 5.80 Å and all at 7.13 Å, −1.9; parallel, 0. With the full k-points, and relaxed only where that promised a gain, this state lies 2.7 meV per Ni below parallel spins. This order promised next to none, so its structure is the one to which the parallel start relaxed. The list leaves out the state without moments, which lies at +1028.", "Band gap (PBE): 1.67 eV, direct. That is in the zone of the magnetic cell, which is twice as large as the crystal's primitive cell and folds its bands."]}, "run_times": {"this_calculation": ["PBE single point, 9 runs: from 10 s (15 atoms, 36 k-points, light settings) to 36 s (15 atoms, 288 k-points, spin-polarised) on 4 vCPUs, summing to 3.5 min.", "PBE single point (30 atoms, 144 k-points, spin-polarised): 59 s on 16 vCPUs (AMD EPYC).", "PBE relaxation (15 atoms, 4×4×4 k-mesh, spin-polarised, 7 steps): 11 s on 4 vCPUs (AMD EPYC).", "PBE single point (30 atoms, 90 k-points, spin-polarised): 1.8 min on 16 vCPUs (AMD EPYC).", "PBE single point with band energies, 2 runs (30 atoms, 144 k-points, spin-polarised): 24 s (bands at 72 k-points) and 24 s (bands at 42 k-points) on 16 vCPUs (AMD EPYC).", "Together these used 73 vCPU-minutes."]}}